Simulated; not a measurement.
{"formula": "BaLaAg2", "space_group": "P4/mmm", "property": "orbital make-up of the electronic states", "method": {"name": "r²SCAN, with Löwdin's projections of the states", "program": "our DFT code", "known_error": "In our tests on 61 crystals, our DFT code and VASP agreed within 0.05 eV on a centre and 1 point on a share nine times in ten, but another choice of orbitals often changes a share by 10 to 60% of itself, and typically moves a centre by 0.1 eV, or by 0.3 for an early metal's d and 0.7 for a metal's p."}, "notes": ["Our DFT code projects the states on free atoms' orbitals, made orthogonal by Löwdin's method, and our own script averages over energy, so counts and shares are approximate.", "A shell's centre is the mean energy of the middle 80% of its filled states, over all its element's atoms, and its marks are the means around their 10% and 90% points. Its count includes its share of the bonds, so a formally empty shell has one too.", "Energies are from the Fermi level, and states are counted down to −12 eV, or −17 for Ba 5p and La 5d. A shell may have gaps between its marks, so its centre is a mean and needn't be a level. Weight in a distant band can pull a mark far out, and the centre too.", "Densities of states are of both spins, and are converged to about 5%, except beside narrow peaks and in dips. Those at the Fermi level are averaged over about 0.1 eV, so beside a steep edge they take in its tail.", "The rest of the states lies in shells that aren't named, such as most elements' outer s, or in no orbital, as between the atoms. Most metals' empty p shells aren't projected on, so their neighbours' counts and shares take in part of that weight.", "The empty d shell of Ba is projected on for the shares, and not for the counts.", "The d shells of Ba and La are wide enough to take in part of the neighbours' states, so their weight in the filled states and at the Fermi level can be too high.", "The f shell of La is empty in the free atom, so its count is mixed in from other states, and its weight in the filled states and at the Fermi level depends much on the projection.", "These states are calculated without spin–orbit coupling, which would split Ba 5p."], "values": {"filled_shells": {"Ba 5p": {"electrons_per_atom": 6.0, "centre_eV": -14.39, "lower_mark_eV": -14.7, "upper_mark_eV": -14.1}, "La 5d": {"electrons_per_atom": 2.5, "centre_eV": -1.76, "lower_mark_eV": -5.2, "upper_mark_eV": -0.2}, "La 4f": {"electrons_per_atom": 0.1, "centre_eV": -1.76, "lower_mark_eV": -5.1, "upper_mark_eV": -0.1}, "Ag 4d": {"electrons_per_atom": 9.8, "centre_eV": -5.02, "lower_mark_eV": -5.3, "upper_mark_eV": -4.7}}, "states_at_the_fermi_level_per_eV_per_atom": 1.06, "mean_states_per_eV_per_atom_in_ranges_from_the_fermi_level": {"−1.5 to 0 eV": 0.5, "−0.3 to 0 eV": 0.82, "0 to 0.3 eV": 0.9, "0 to 1.5 eV": 1.06}, "shares_at_the_fermi_level_percent": {"La 5d": 34, "Ba 5d": 32, "La 4f": 4, "Ag 4d": 3, "the rest": 27}, "states_at_the_fermi_level_per_eV_per_atom_of_its_element": {"Ba 5d": 1.33, "La 5d": 1.43, "La 4f": 0.19, "Ag 4d": 0.066}}, "structure": {"cell": {"a": 3.946, "c": 7.928}, "sites": [["Ba", "1a", 0, 0, 0], ["La", "1b", 0, 0, 0.5], ["Ag", "2h", 0.5, 0.5, 0.296]], "relaxed_in": "r²SCAN", "starting_structure": "a calculated one from the Alexandria database"}, "ground_state": {"method": "r²SCAN", "program": "our DFT code", "energy_above_hull_meV_per_atom": 23, "magnetic_order": "none"}, "notes_on_the_results": {"notes": ["Within 1.5 eV of the Fermi level the density of states, per eV and atom and averaged over about 0.1 eV, is highest (2.56) at the upper end of that range. Within 1.5 eV of the Fermi level it is lowest (0.087) at the lower end of that range."]}, "run_times": {"this_property": ["Our DFT code, r²SCAN single point with density of states, 2 runs (4 atoms, 405 k-points, 2,601-point k-mesh for the density of states): 22 to 24 s each on 4 vCPUs (AMD EPYC).", "Of these, the runs added for the analysis of the shells (methods run: r²SCAN) used 88 vCPU-seconds.", "Of these, the runs added for the analysis of the Fermi level (methods run: r²SCAN) used 96 vCPU-seconds.", "A calculation may also rest on runs that weren't added for it."]}}